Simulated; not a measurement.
{"formula": "Al4SnO7", "space_group": "Pmn2_1", "property": "point defect", "of": {"defect": "In on Sn's site"}, "method": {"name": "HSE06 supercell at one k-point, with the atoms held where r²SCAN left them after a search in PBEsol, and corrected for its size", "program": "VASP 6.6.1, with our DFT code for the band gap and the permittivities, and pydefect 0.10.1 for the correction"}, "notes": ["Charges from +1 to −1 were calculated, in a supercell of 96 atoms whose images lie 10.4 Å apart. There, at one mean-value k-point, away from Γ, VASP relaxed eight defect structures with PBEsol, and then, with r²SCAN, the best at each charge that the defect held. A relaxation stops, often at its first step in the second functional, once it is predicted to gain under 4 meV more in the first or 8 meV in the second, and that gain is counted. One that runs out of steps may have up to 50 meV left. The size correction (after Kumagai and Oba) uses a static permittivity of 5.7 to 8.5 by axis.", "Only the nearest neighbours are listed, so longer bonds may be left out.", "The remaining notes are on the crystal's structure and ground state.", "The gap in r²SCAN is typically 20 to 30% too narrow, by our tests."], "caution": "Some of these results are doubtful; see the notes after them.", "values": {"host_band_gap_eV": 4.67, "stable_charges": [1, 0, -1], "transition_levels": [{"charges": "+1/0", "above_valence_band_eV": 1.01, "below_conduction_band_eV": 3.66}, {"charges": "0/-1", "above_valence_band_eV": 2.36, "below_conduction_band_eV": 2.31}]}, "structure": {"cell": {"a": 12.64, "b": 5.177, "c": 4.966}, "sites": [["Al", "4b", 0.1207, 0.1699, 0], ["Al", "4b", 0.2443, 0.6732, 0.0139], ["Sn", "2a", 0, 0.6663, 0.3401], ["O", "2a", 0, 0.3104, 0.1005], ["O", "4b", 0.1237, 0.8375, 0.0835], ["O", "4b", 0.1479, 0.1957, 0.6646], ["O", "4b", 0.2199, 0.3643, 0.1676]], "relaxed_in": "r²SCAN", "starting_structure": "a calculated one from the Alexandria database"}, "ground_state": {"method": "r²SCAN", "program": "our DFT code", "energy_above_hull_meV_per_atom": 110, "magnetic_order": "none"}, "notes_on_the_results": {"notes": ["VASP then ran HSE06 on three of the defect's structures and on the perfect cell, with the atoms held. Those are the states that were stable in r²SCAN or might become so, and the hybrid hasn't tested any other charge. The valence-band top is the perfect cell's highest level, moved by r²SCAN's step from its k-point to the true top, and the gap of 4.7 eV is HSE06's by our DFT code. These values leave out spin–orbit coupling, which narrows the ground state's gap by 0.02 eV.", "As the Fermi level rises through the gap, the defect's charge goes from +1 to 0, then −1. (+1/0) lies 1.01 eV above the valence-band top and 3.66 eV below the conduction-band bottom. (0/−1) lies 2.36 eV above the valence-band top and 2.31 eV below the conduction-band bottom.", "Counting from the valence-band top, the study from r²SCAN's energies, in the same gap, has (+1/0) at 1.01 eV; (0/−1) at 2.37 eV.", "At a charge of −1, it has 3 O at 2.44 Å, where Sn had 3 O at 2.20 Å, and lies 0.3 Å off the site. At a charge of 0, with one unpaired electron and 65% of the atoms' spin on one In, it has 3 O at 2.16 Å, where Sn had 3 O at 2.20 Å. At a charge of +1, it has 5 O at 2.05 to 2.47 Å, where Sn had 3 O at 2.20 Å, and lies 0.5 Å off the site, and 2 O atoms have moved 0.8 Å towards the defect's site.", "HSE06 often makes so wide a gap too narrow, by a few tenths of an eV or, in the widest, by over 2 eV, so levels may lie further from one edge or both than is given, and one just inside the true gap may be missed."], "on_the_method": {"known_error": "Twenty donors' levels were 0.13 eV from measured ones on average, but the eight deeper than 0.1 eV were 0.3 off and the worst 1.2."}}, "run_times": {"this_property": ["Our DFT code, r²SCAN single point (24 atoms, 32 k-points): 14 s on 4 vCPUs (AMD EPYC).", "Our DFT code, HSE06 single point with band energies (24 atoms, 18 k-points, bands at 1 k-point): 74 s on 16 vCPUs (AMD EPYC).", "Our DFT code, r²SCAN single point with band energies (24 atoms, 64 k-points, bands at 4 k-points): 19 s on 4 vCPUs (AMD EPYC).", "Our DFT code, r²SCAN DFPT Γ-point phonons, permittivity and Born charges with their ground state (24 atoms, 32 k-points, further k-points of its own for the field's response): 62 s on 16 vCPUs (AMD EPYC).", "pydefect, finite-size charge corrections, 9 runs: 2 to 3 s each on 4 vCPUs (AMD EPYC), summing to 21 s.", "Its runs, timed or not, include those on the perfect crystal, and the semilocal search for the defect's structures."]}}